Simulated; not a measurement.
{"formula": "AlV2O4", "space_group": "I4_1/amd", "property": "electric field gradients and quadrupole couplings", "method": {"name": "r²SCAN+U (U = 1 eV on V)", "program": "dft", "known_error": "These runs use the DFT code's usual PAW data, as the ground state did."}, "notes": ["The gradients are for atoms at rest. Vzz is the tensor's principal value of largest size. A coupling is the size of eQVzz/h, for the isotope's tabulated quadrupole moment Q (Stone, IAEA, INDC(NDS)-0833, 2021).", "The gradients are those of the magnetic state, whose order, uneven filling of the orbitals or slight distortion can give a site a gradient or an asymmetry that the structure's symmetry forbids. Where it makes a site's atoms differ, the largest is given. An NQR line leaves out the hyperfine field of that order, which would split it.", "The remaining notes are on the crystal's structure and ground state.", "r²SCAN+U can choose the wrong magnetic order, or give one to a crystal that really has none."], "caution": "Some of these results are doubtful; see the notes after them.", "structure": {"origin_choice": 2, "cell": {"a": 5.807, "c": 8.38}, "sites": [["Al", "4a", 0, 0.75, 0.125], ["V", "8d", 0, 0, 0.5], ["O", "16h", 0, -0.0014, 0.2494]], "relaxed_in": "r²SCAN+U (U = 1 eV on V)", "starting_structure": "a calculated one from the Materials Project"}, "values": {"sites": {"Al": {"Vzz_1e21_V_per_m2": -0.13, "asymmetry": 0.0, "Vzz_axis": "along c", "isotope": "27Al", "quadrupole_coupling_size_MHz": 0.45, "highest_NQR_line_MHz": 0.135}, "V": {"Vzz_1e21_V_per_m2": -4.5, "asymmetry": 0.59, "isotope": "51V", "quadrupole_coupling_size_MHz": 5.66, "highest_NQR_line_MHz": 1.17}, "O": {"Vzz_1e21_V_per_m2": 3.09, "asymmetry": 0.24, "isotope": "17O", "quadrupole_coupling_size_MHz": 1.91, "highest_NQR_line_MHz": 0.568}}}, "ground_state": {"method": "r²SCAN+U", "program": "dft", "energy_above_hull_meV_per_atom": 0, "magnetic_order": "antiferromagnetic"}, "notes_on_the_results": {"notes": ["By Löwdin's projections in the DFT code, Al's p orbital along the axis of Vzz holds 0.42 electrons, and the two across it 0.41 each on average. These counts move charge from anions to cations, so they compare only between sites with like neighbours, and to about 0.03 electron. In our tests an imbalance of under 0.2 electron followed the gradient poorly.", "At V and O, a coarser mesh of k-points may change the gradient by up to a quarter, or by 0.04 × 10²¹ V/m² where it is small.", "The remaining notes are on the crystal's structure and ground state.", "The electrons with a U may settle in several states, and this is the lowest that a search found in this cell.", "The crystal comes out as a metal with its U, which suits insulators: a U favours moments, and an order of charges or orbitals that would open a gap can be missed."]}, "run_times": {"this_property": ["r²SCAN+U single point with electric field gradients (14 atoms, 11×11×11 k-mesh, spin-polarised): 2.5 min on 4 vCPUs (Intel Xeon).", "r²SCAN+U single point with electric field gradients on a coarser k-mesh as a check (14 atoms, 600 k-points, spin-polarised): 69 s on 4 vCPUs (Intel Xeon).", "r²SCAN+U single point (14 atoms, 7×7×7 k-mesh, spin-polarised): 29 s on 16 vCPUs (AMD EPYC).", "Together these used 23 vCPU-minutes."]}}